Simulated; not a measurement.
{"material": "Au(111) on MoN(10−10) (δ-MoN structure)", "family": "metal films on conducting carbides and nitrides", "design": {"metal": "Au(111)", "substrate": "MoN(10-10)"}, "interface": "Au(111) on MoN(10−10) (δ-MoN structure)", "metal_structure": "fcc", "model": "A clean film on a clean face, at 0 K. It is strained to a common cell with at least six of its atoms to a layer, and never to a smaller one or a multiple of that, even where the two lattices match, so it usually meets the face at many different sites. The work of adhesion is the work to part them, or twice the metal's surface energy if that is less. The contact angle follows from it by the Young–Dupré equation.", "method": "r²SCAN+rVV10 with PAW at 450 eV, in the DFT code. The learned potential PET-MAD searched for the face's reconstruction and the film's placing, and DFT relaxed the lowest that it found, with the ceramic's lower half held and the film's outer layers rigid. There is no dipole correction. Each material's crystal and surface energy, and an insulator's band edges, were calculated once beforehand, and aren't among this design's timed runs.", "check_against_measurements": {"summary": "The work of adhesion was compared with published wetting, mostly read at second hand (Samsonov 1980, Xiao 1996, Nicholas 1998, Frage 2002, and others). Nearly all is of liquid drops, whose works were divided by 0.78, the median ratio of the liquids' measured tensions to the calculated surface energies. Only six pairs on these crystals were scored, too few for a verdict. Changes between Ag, Cu, Co and Ni on TiN were 0.89 J/m² off, against 1.68 for predicting none. The one change of substrate was 2.7 J/m² off, against a single doubtful angle for Co on ZrN, so the least change is supported only for a change of metal. On TiN and TiC, Ag, Cu, Co and Sn came out 0.5 to 1.2 J/m² too high. Pairs that reacted in the laboratory or were disputed were left out, though some are allowed here, such as Co on TiC. The angle was not scored, and the height is unchecked. Those six are all on the rock salt structure. Two that were found later, Cu on Mo₂C and Ag on Ti₂SnC, were missed by 0.1 and 0.2 J/m². The second was calculated to wet fully, so its value is just twice silver's surface energy. The other structures are unchecked, as are films of Sb, Bi and compounds.", "properties": {"work of adhesion": {"bar": "missed, with an error in a change of 1.30 J/m² where at most 0.45 was allowed, on 4 independent changes where 8 were needed", "least_change_taken_as_resolved": "1.5 J/m²"}}}, "work_of_adhesion_J_per_m2": 1.74, "work_to_part_J_per_m2": 1.74, "work_to_part_before_sides_relax_J_per_m2": 1.96, "work_to_part_by_PET_MAD_J_per_m2": 0.73, "given_back_as_sides_relax_J_per_m2": {"film": 0.12, "ceramic": 0.1}, "contact_angle_degrees": 65, "metal_surface_energy_J_per_m2": 1.22, "ceramic_surface_energy_mean_of_both_faces_J_per_m2": 2.47, "first_layer_above_highest_ceramic_atom_angstrom": 1.99, "first_layer_to_nearest_ceramic_atom": {"Au–N": {"least_angstrom": 2.17, "mean_angstrom": 2.57, "film_atoms": 13, "film_atoms_near_the_least": 8, "near_means_within_angstrom": 0.35}, "Au–Mo": {"least_angstrom": 2.76, "mean_angstrom": 3.06, "film_atoms": 13, "film_atoms_near_the_least": 8, "near_means_within_angstrom": 0.35}}, "in_the_top_angstrom_of_a_cell_of_the_bare_face": "3 N and 4 Mo", "area_angstrom2": 96.7, "film_principal_strains": [0.0642, -0.0402], "angle_as_laid_between_film_shortest_in_plane_bond_and_face_shortest_repeat_degrees": 8.3, "k_mesh": [3, 2, 1], "crystals": ["MoN is indexed in P63mc, with a = 5.723 Å, c = 5.630 Å, as DFT relaxed it. It started from the Crystallography Open Database's entry 1532798, which PET-MAD relaxed first."], "structure_relaxed_by_PET_MAD": {"cell_angstrom": [[-5.723, 5.63, 0.0], [-5.723, -11.26, 0.0], [0.0, 0.0, 28.972]], "elements": ["N", "N", "N", "N", "N", "N", "Mo", "Mo", "Mo", "Mo", "Mo", "Mo", "Mo", "Mo", "Mo", "Mo", "Mo", "Mo", "N", "N", "N", "N", "N", "N", "N", "N", "N", "N", "N", "N", "Mo", "Mo", "Mo", "Mo", "Mo", "Mo", "Mo", "Mo", "Mo", "Mo", "Mo", "Mo", "N", "N", "N", "N", "N", "N", "N", "N", "N", "N", "N", "N", "Mo", "Mo", "Mo", "Mo", "Mo", "Mo", "Mo", "Mo", "Mo", "Mo", "Mo", "Mo", "N", "N", "N", "N", "N", "N", "N", "N", "N", "N", "N", "N", "Mo", "Mo", "Mo", "Mo", "Mo", "Mo", "Mo", "Mo", "Mo", "Mo", "Mo", "Mo", "N", "N", "N", "N", "N", "N", "Au", "Au", "Au", "Au", "Au", "Au", "Au", "Au", "Au", "Au", "Au", "Au", "Au", "Au", "Au", "Au", "Au", "Au", "Au", "Au", "Au", "Au", "Au", "Au", "Au", "Au", "Au", "Au", "Au", "Au", "Au", "Au", "Au", "Au", "Au", "Au", "Au", "Au", "Au", "Au", "Au", "Au", "Au", "Au", "Au", "Au", "Au", "Au", "Au", "Au", "Au", "Au"], "positions_angstrom": [[-4.288, -7.074, 5.59], [-4.288, 4.186, 5.59], [-4.288, -1.444, 5.59], [-7.148, -1.434, 5.5], [-7.148, -7.064, 5.5], [-1.424, -1.434, 5.5], [-8.536, -2.805, 6.243], [-8.536, -8.435, 6.243], [-2.812, -2.805, 6.243], [-5.752, -0.058, 6.238], [-5.752, -5.687, 6.238], [-5.752, 5.572, 6.238], [-5.762, -2.807, 6.262], [-5.762, -8.437, 6.262], [-5.762, 2.823, 6.262], [-8.539, -5.682, 6.24], [-2.816, -0.052, 6.24], [-8.539, -0.052, 6.24], [-7.145, -4.247, 5.604], [-1.422, 1.383, 5.604], [-7.145, 1.383, 5.604], [-10.011, -4.239, 6.772], [-4.288, 1.391, 6.772], [-4.288, -4.239, 6.772], [-5.728, -1.382, 7.83], [-5.728, -7.012, 7.83], [-5.728, 4.248, 7.83], [-8.572, -1.468, 7.829], [-8.572, -7.098, 7.829], [-2.849, -1.468, 7.829], [-9.959, -5.621, 8.526], [-4.236, 0.009, 8.526], [-4.236, -5.621, 8.526], [-7.216, -5.609, 8.553], [-1.493, 0.021, 8.553], [-7.216, 0.021, 8.553], [-4.334, -8.477, 8.55], [-4.334, 2.782, 8.55], [-4.334, -2.847, 8.55], [-7.099, -2.838, 8.59], [-7.099, -8.467, 8.59], [-7.099, 2.792, 8.59], [-5.723, -4.354, 9.42], [-5.723, -9.984, 9.42], [-5.723, 1.276, 9.42], [-8.585, -4.176, 9.421], [-2.862, 1.454, 9.421], [-2.862, -4.176, 9.421], [-7.144, -1.447, 10.286], [-7.15, -7.078, 10.276], [-1.424, -1.455, 10.287], [-4.293, -7.0, 10.258], [-10.016, -7.008, 10.254], [-4.295, -1.377, 10.26], [-5.646, -2.834, 11.1], [-5.643, -8.456, 11.09], [-5.641, 2.806, 11.106], [-8.52, -0.019, 11.176], [-8.527, -5.654, 11.165], [-2.799, -0.029, 11.182], [-8.656, -2.794, 11.185], [-8.648, -8.428, 11.181], [-2.93, -2.801, 11.186], [-5.782, 5.57, 11.138], [-5.778, -0.051, 11.151], [-5.787, -5.69, 11.139], [-10.029, -4.271, 11.893], [-4.295, 1.361, 11.908], [-4.304, -4.282, 11.892], [-7.143, -4.183, 11.891], [-7.134, -9.815, 11.886], [-7.134, 1.452, 11.892], [-8.586, -1.387, 12.822], [-8.582, -7.028, 12.822], [-2.84, -1.411, 12.834], [-5.746, -1.422, 14.002], [-5.737, -7.046, 14.084], [-5.719, 4.199, 14.095], [-7.105, -5.611, 13.48], [-1.388, 0.026, 13.495], [-7.115, 0.03, 13.497], [-10.081, -5.631, 13.485], [-4.32, 0.003, 13.518], [-4.347, -5.62, 13.507], [-7.176, -2.856, 13.514], [-7.139, -8.473, 13.493], [-7.136, 2.772, 13.524], [-4.291, -8.483, 13.512], [-4.294, 2.776, 13.508], [-4.309, -2.846, 13.499], [-8.598, -4.283, 14.138], [-2.837, 1.388, 14.142], [-2.879, -4.249, 14.151], [-5.74, -4.193, 14.212], [-5.72, -9.839, 14.231], [-5.701, 1.393, 14.236], [-4.242, -1.649, 16.165], [-7.49, 2.748, 16.464], [-4.927, 1.286, 16.472], [-6.296, -3.603, 16.432], [-3.66, -4.982, 16.391], [-6.91, -0.671, 16.377], [-5.962, -6.684, 16.352], [-9.062, -2.306, 16.23], [-8.272, -8.29, 16.273], [-5.571, -9.638, 16.477], [-8.564, -5.342, 16.303], [-7.8, -11.296, 16.4], [-10.834, -6.995, 16.314], [-5.228, -0.413, 18.741], [-2.636, -1.609, 18.794], [-5.699, 2.722, 18.774], [-7.381, -2.211, 18.728], [-4.706, -3.449, 18.718], [-7.814, 0.884, 18.746], [-6.93, -5.212, 18.708], [-4.294, -6.5, 18.716], [-9.196, -6.857, 18.66], [-6.553, -8.182, 18.742], [-9.587, -3.872, 18.712], [-8.804, -9.86, 18.701], [-6.108, -11.189, 18.767], [-6.178, 1.043, 21.105], [-3.536, -0.256, 21.105], [-0.895, -1.555, 21.105], [-8.379, -0.689, 21.105], [-5.738, -1.988, 21.105], [-3.096, -3.287, 21.105], [-7.939, -3.72, 21.105], [-5.298, -5.02, 21.105], [-10.14, -5.453, 21.105], [-7.499, -6.752, 21.105], [-4.857, -8.051, 21.105], [-9.7, -8.484, 21.105], [-7.059, -9.783, 21.105], [-4.124, -1.844, 23.472], [-7.205, 2.487, 23.472], [-4.564, 1.188, 23.472], [-6.325, -3.576, 23.472], [-3.683, -4.875, 23.472], [-6.765, -0.545, 23.472], [-5.885, -6.608, 23.472], [-8.966, -2.277, 23.472], [-8.086, -8.34, 23.472], [-5.444, -9.639, 23.472], [-8.526, -5.308, 23.472], [-7.646, -11.371, 23.472], [-10.728, -7.041, 23.472]]}, "structure_relaxed_by_DFT": {"cell_angstrom": [[-5.723, 5.63, 0.0], [-5.723, -11.26, 0.0], [0.0, 0.0, 28.972]], "elements": ["N", "N", "N", "N", "N", "N", "Mo", "Mo", "Mo", "Mo", "Mo", "Mo", "Mo", "Mo", "Mo", "Mo", "Mo", "Mo", "N", "N", "N", "N", "N", "N", "N", "N", "N", "N", "N", "N", "Mo", "Mo", "Mo", "Mo", "Mo", "Mo", "Mo", "Mo", "Mo", "Mo", "Mo", "Mo", "N", "N", "N", "N", "N", "N", "N", "N", "N", "N", "N", "N", "Mo", "Mo", "Mo", "Mo", "Mo", "Mo", "Mo", "Mo", "Mo", "Mo", "Mo", "Mo", "N", "N", "N", "N", "N", "N", "N", "N", "N", "N", "N", "N", "Mo", "Mo", "Mo", "Mo", "Mo", "Mo", "Mo", "Mo", "Mo", "Mo", "Mo", "Mo", "N", "N", "N", "N", "N", "N", "Au", "Au", "Au", "Au", "Au", "Au", "Au", "Au", "Au", "Au", "Au", "Au", "Au", "Au", "Au", "Au", "Au", "Au", "Au", "Au", "Au", "Au", "Au", "Au", "Au", "Au", "Au", "Au", "Au", "Au", "Au", "Au", "Au", "Au", "Au", "Au", "Au", "Au", "Au", "Au", "Au", "Au", "Au", "Au", "Au", "Au", "Au", "Au", "Au", "Au", "Au", "Au"], "positions_angstrom": [[-4.288, -7.074, 5.59], [-4.288, 4.186, 5.59], [-4.288, -1.444, 5.59], [-7.148, -1.434, 5.5], [-7.148, -7.064, 5.5], [-1.424, -1.434, 5.5], [-8.536, -2.805, 6.243], [-8.536, -8.435, 6.243], [-2.812, -2.805, 6.243], [-5.752, -0.058, 6.238], [-5.752, -5.687, 6.238], [-5.752, 5.572, 6.238], [-5.762, -2.807, 6.262], [-5.762, -8.437, 6.262], [-5.762, 2.823, 6.262], [-8.539, -5.682, 6.24], [-2.816, -0.052, 6.24], [-8.539, -0.052, 6.24], [-7.145, -4.247, 5.604], [-1.422, 1.383, 5.604], [-7.145, 1.383, 5.604], [-10.011, -4.239, 6.772], [-4.288, 1.391, 6.772], [-4.288, -4.239, 6.772], [-5.728, -1.382, 7.83], [-5.728, -7.012, 7.83], [-5.728, 4.248, 7.83], [-8.572, -1.468, 7.829], [-8.572, -7.098, 7.829], [-2.849, -1.468, 7.829], [-9.959, -5.621, 8.526], [-4.236, 0.009, 8.526], [-4.236, -5.621, 8.526], [-7.216, -5.609, 8.553], [-1.493, 0.021, 8.553], [-7.216, 0.021, 8.553], [-4.334, -8.477, 8.55], [-4.334, 2.782, 8.55], [-4.334, -2.847, 8.55], [-7.099, -2.838, 8.59], [-7.099, -8.467, 8.59], [-7.099, 2.792, 8.59], [-5.723, -4.354, 9.42], [-5.723, -9.984, 9.42], [-5.723, 1.276, 9.42], [-8.585, -4.176, 9.421], [-2.862, 1.454, 9.421], [-2.862, -4.176, 9.421], [-7.152, -1.41, 10.28], [-7.155, -7.033, 10.268], [-1.426, -1.417, 10.273], [-4.286, -7.041, 10.231], [-10.01, -7.052, 10.231], [-4.288, -1.41, 10.25], [-5.72, -2.819, 11.147], [-5.715, -8.468, 11.056], [-5.716, 2.789, 11.053], [-8.598, -0.031, 11.148], [-8.594, -5.663, 11.158], [-2.854, -0.034, 11.16], [-8.593, -2.804, 11.146], [-8.583, -8.432, 11.141], [-2.854, -2.808, 11.149], [-5.719, 5.574, 11.116], [-5.714, -0.039, 11.171], [-5.719, -5.681, 11.105], [-10.033, -4.235, 11.865], [-4.283, 1.415, 11.848], [-4.301, -4.265, 11.836], [-7.156, -4.258, 11.839], [-7.133, -9.866, 11.861], [-7.147, 1.422, 11.836], [-8.61, -1.394, 12.823], [-8.585, -7.04, 12.82], [-2.833, -1.424, 12.825], [-5.709, -1.44, 12.837], [-5.743, -7.027, 13.979], [-5.716, 4.2, 13.962], [-7.148, -5.596, 13.436], [-1.419, 0.032, 13.457], [-7.159, 0.022, 13.417], [-10.035, -5.618, 13.435], [-4.253, 0.023, 13.454], [-4.316, -5.597, 13.44], [-7.211, -2.853, 13.438], [-7.131, -8.461, 13.409], [-7.135, 2.756, 13.449], [-4.303, -8.477, 13.447], [-4.296, 2.78, 13.424], [-4.241, -2.871, 13.424], [-8.612, -4.258, 14.131], [-2.835, 1.462, 14.125], [-2.859, -4.253, 14.141], [-5.743, -4.179, 14.169], [-5.722, -9.853, 14.211], [-5.698, 1.361, 14.19], [-4.33, -1.663, 15.924], [-7.663, 2.591, 16.332], [-5.279, 1.045, 16.313], [-6.089, -3.911, 16.294], [-3.622, -5.336, 16.273], [-7.007, -1.196, 15.893], [-6.111, -6.872, 16.238], [-9.273, -2.548, 16.242], [-8.462, -8.528, 16.133], [-5.679, -9.834, 16.377], [-8.628, -5.538, 16.144], [-7.825, -11.482, 16.268], [-10.949, -7.167, 16.205], [-5.251, -0.643, 18.527], [-2.644, -1.794, 18.65], [-5.71, 2.514, 18.601], [-7.352, -2.427, 18.504], [-4.661, -3.663, 18.595], [-7.776, 0.646, 18.557], [-6.936, -5.381, 18.552], [-4.303, -6.713, 18.62], [-9.185, -7.073, 18.501], [-6.597, -8.389, 18.592], [-9.584, -4.1, 18.584], [-8.847, -10.082, 18.526], [-6.118, -11.4, 18.626], [-6.146, 0.801, 20.899], [-3.504, -0.498, 20.899], [-0.863, -1.797, 20.899], [-8.347, -0.931, 20.899], [-5.706, -2.23, 20.899], [-3.064, -3.529, 20.899], [-7.907, -3.962, 20.899], [-5.265, -5.262, 20.899], [-10.108, -5.695, 20.899], [-7.467, -6.994, 20.899], [-4.825, -8.293, 20.899], [-9.668, -8.726, 20.899], [-7.026, -10.025, 20.899], [-4.091, -2.086, 23.266], [-7.173, 2.245, 23.266], [-4.532, 0.946, 23.266], [-6.293, -3.818, 23.266], [-3.651, -5.117, 23.266], [-6.733, -0.786, 23.266], [-5.852, -6.849, 23.266], [-8.934, -2.519, 23.266], [-8.054, -8.582, 23.266], [-5.412, -9.881, 23.266], [-8.494, -5.55, 23.266], [-7.614, -11.613, 23.266], [-10.695, -7.282, 23.266]]}, "run_times": ["search of a film's placings with PET-MAD (148 atoms): 110 s on 16 vCPUs (AMD EPYC).", "r²SCAN+rVV10 relaxation of a slab, 5 runs (52 to 148 atoms): 66 to 1,371 s each on 16 vCPUs (AMD EPYC, Intel Xeon)."]}